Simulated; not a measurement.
{"formula": "Sc2GaAl2", "space_group": "Amm2", "property": "relaxed structure and formation energy", "method": {"name": "r²SCAN", "program": "dft", "known_error": "On alloys and other crystals with few anions or none in our tests, it missed measured formation enthalpies by 0.05 eV per atom and volumes by 1.5% on average. Its competing phases and elements may have used any of our builds. Put on one zero, their energies agreed within 0.13 meV per atom in nine of ten, but about one magnetic run in fifty ended in another state."}, "notes": ["A learned potential took the relaxation's first steps, and DFT finished it. No distortion of lower symmetry was looked for, except any that an order of spins or orbitals brings, so the crystal may be unstable against one.", "The hull is built from a list of measured and predicted phases of these elements, in the same method. Most of those were relaxed by a learned potential and then loosely by DFT, which in a few left the potential's cell as it was.", "In our tests the cohesive energies of 22 transition metals missed by 0.4 eV per atom on average, and a compound carries its elements' errors in proportion.", "The states at the Fermi level are averaged over about 0.1 eV.", "A label such as Sc1 counts that element's sites, in the structure's order.", "The formation energy is relative to hcp Sc (ferromagnetic in r²SCAN, unlike the real metal; the moments lower that metal by about 40 meV per Sc atom), α-Ga and fcc Al.", "Our list of phases has no other structure of this formula, so none was compared."], "values": {"formation_energy_eV_per_atom": -0.556, "energy_above_hull_meV_per_atom": 38, "cohesive_energy_eV_per_atom": 4.17, "band_gap_eV": 0.0, "states_at_fermi_level_per_eV_per_atom": 0.54, "unenhanced_sommerfeld_coefficient_mJ_per_K2_per_mol_of_atoms": 1.28, "density_g_per_cm3": 3.86, "volume_Å3_per_atom": 18.38, "magnetic_order": "none", "list_of_orders": [{"order": "parallel spins", "energy_meV_per_magnetic_atom": -2.4}, {"order": "no moments", "energy_meV_per_magnetic_atom": 0}], "dimensions_of_bonding": 3, "is_polar": true, "nearest_neighbours_Å": {"Ga–Al": 2.55, "Sc–Ga": 2.89, "Sc–Al": 2.9}, "neighbours": {"Sc1": "4 Ga at 2.89 Å, 6 Al (2 at 2.98 and 4 at 3.09 Å) and 3 Sc (1 at 3.13 and 2 at 3.15 Å)", "Sc2": "8 Al (4 at 2.90 and 4 at 3.08 Å), 2 Ga at 3.00 Å and 3 Sc (1 at 3.13 and 2 at 3.15 Å)", "Ga": "3 Al (2 at 2.55 and 1 at 2.71 Å), 6 Sc (4 at 2.89 and 2 at 3.00 Å) and 2 Ga at 3.15 Å", "Al1": "1 Ga at 2.71 Å, 3 Al (1 at 2.72 and 2 at 3.15 Å) and 8 Sc (4 at 3.08 and 4 at 3.09 Å) [cuboctahedron]", "Al2": "2 Ga at 2.55 Å, 3 Al (1 at 2.72 and 2 at 3.15 Å) and 6 Sc (4 at 2.90 and 2 at 2.98 Å)"}, "lowest_mixture_of_other_formulas": [{"formula": "ScAl2", "space_group": "Fd-3m", "share_of_atoms": 0.5, "formation_energy_eV_per_atom": -0.53, "structure_is_from": "the Materials Project"}, {"formula": "Sc2Ga2Al", "space_group": "P4/mbm", "share_of_atoms": 0.333, "formation_energy_eV_per_atom": -0.663, "structure_is_from": "Alexandria"}, {"formula": "Sc3Ga2", "space_group": "I4/mcm", "share_of_atoms": 0.167, "formation_energy_eV_per_atom": -0.643, "structure_is_from": "the Materials Project"}], "energy_above_that_mixture_meV_per_atom": 38}, "structure": {"cell": {"a": 3.148, "b": 4.28, "c": 13.643}, "sites": [["Sc", "2a", 0, 0, 0], ["Sc", "2a", 0, 0, 0.2294], ["Ga", "2b", 0.5, 0, 0.4165], ["Al", "2b", 0.5, 0, 0.6153], ["Al", "2b", 0.5, 0, 0.815]], "relaxed_in": "r²SCAN", "before_relaxation": {"source": "a calculated one from the Alexandria database", "space_group": "Amm2", "cell": {"a": 3.159, "b": 4.279, "c": 13.758}, "sites": [["Sc", "2a", 0, 0, 0], ["Sc", "2a", 0, 0, 0.2278], ["Ga", "2b", 0.5, 0, 0.4165], ["Al", "2b", 0.5, 0, 0.6147], ["Al", "2b", 0.5, 0, 0.8135]]}}, "notes_on_the_results": {"notes": ["The relaxed crystal is itself among the listed phases, one from Alexandria.", "No state is clearly lower than this one, of those found from eight collinear starts. The list's distances and energies, per Sc, are from rougher runs with fewer k-points, on the structure relaxed from parallel spins. With the two compared states relaxed and with the full k-points, the lowest of them lies 0.1 meV per Sc below this state, which is too little to count."]}, "run_times": {"relaxation_and_ground_state": ["The learned potential PET-MAD, first guess at the structure, which DFT may not use (5 atoms): 10 s on 4 vCPUs (Intel Xeon).", "r²SCAN single point, 14 runs: from 6 s (5 atoms, 360 k-points, light settings) to 53 s (5 atoms, 936 k-points, spin-polarised) on 4 vCPUs (AMD EPYC), summing to 5.0 min.", "r²SCAN single point, 2 runs (10 atoms, 192 k-points, spin-polarised, light settings): 6 to 9 s each on 16 vCPUs (AMD EPYC).", "r²SCAN relaxation, 3 runs (5 atoms): from 8 s (936 k-points, 4 steps) to 16 s (432 k-points, spin-polarised, 5 steps) on 16 vCPUs (AMD EPYC), summing to 37 s.", "r²SCAN single point with band energies (5 atoms, 486 k-points, bands at 382 k-points): 23 s on 4 vCPUs (AMD EPYC).", "Together these used 36 vCPU-minutes."]}}